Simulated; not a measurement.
{"formula": "Np2PuS6", "space_group": "Immm", "property": "magnetic ground state among collinear orders", "method": {"name": "r²SCAN", "program": "dft", "known_error": "On compounds of Ce, Yb and the actinides in our tests, it told rightly whether a magnet has a net moment or is an antiferromagnet in 29 of 41, and gave moments to 30 of 43 that have no magnetic order."}, "notes": ["The moments are spins alone, and a site's is that within a sphere whose radius is about 0.4 of its atom's shortest bond.", "A label such as S1 counts that element's sites, in the structure's order.", "The values with spin–orbit coupling rest on a further run, with no atom moved and the spins started along c. All the others leave it out. A small change in an actinide's spin doesn't show that the coupling matters little.", "A partly filled 5f shell has several states in r²SCAN, and a calculation can end in one that is up to 0.1 eV per atom above the lowest, with another gap and another ranking of the magnetic orders.", "The moments on neptunium and plutonium are the spins alone, without the orbital moment, which opposes the spin and is usually as large or larger. The real moments on neptunium and plutonium, and their order, may be quite different, or they may vanish. With five 5f electrons plutonium's real moment is about 1 μB at most, and with six it is zero, so a larger spin here doesn't mean a larger real moment.", "r²SCAN puts the filled 5f levels of neptunium and plutonium too high and the empty ones too low, so the real gap may be much wider than r²SCAN's.", "The ground state's two gaps alone don't show whether spin–orbit coupling has inverted the bands."], "caution": "Some of these results are doubtful; see the notes after them.", "structure": {"cell": {"a": 4.545, "b": 6.535, "c": 13.806}, "sites": [["Np", "4i", 0, 0, 0.3334], ["Pu", "2a", 0, 0, 0], ["S", "4h", 0, 0.2454, 0.5], ["S", "8l", 0, 0.2486, 0.1664]], "relaxed_in": "r²SCAN", "starting_structure": "a calculated one from the Alexandria database"}, "values": {"magnetic_order": "ferromagnetic", "kind_of_order_is_decided_in_this_method": true, "net_moment_μB_per_formula_unit": 10.0, "magnetisation_T": 0.57, "site_moments_μB": {"Np": 2.95, "Pu": 4.11, "S1": -0.11, "S2": -0.1}, "with_spin_orbit": {"sizes_of_spin_moments_μB": {"Np": 2.81, "Pu": 3.91}, "net_spin_moment_μB_per_formula_unit": 9.61}, "without_it_on_the_same_k_points": {"sizes_of_spin_moments_μB": {"Np": 2.95, "Pu": 4.11}, "net_spin_moment_μB_per_formula_unit": 10.0}, "list_of_orders": [{"order": "parallel spins", "energy_meV_per_magnetic_atom": 0}, {"order": "spins opposed in all of the Np–Np pairs at 4.54 Å and 2/5 of the Np–Pu pairs at 4.60 Å", "energy_meV_per_magnetic_atom": 3.5}, {"order": "spins opposed in none of the Np–Np pairs at 4.54 Å and 3/10 of the Np–Pu pairs at 4.60 Å", "energy_meV_per_magnetic_atom": 6.4}, {"order": "Np opposed to Pu (spins opposed in none of the Np–Np pairs at 4.54 Å and all of the Np–Pu pairs at 4.60 Å)", "energy_meV_per_magnetic_atom": 17.5}]}, "ground_state": {"method": "r²SCAN", "program": "dft", "energy_above_hull_meV_per_atom": 26}, "notes_on_the_results": {"notes": ["By their coarse meshes of k-points, the list's energies can be several meV off.", "This is the lowest state found from 12 collinear starts. The list's distances and energies, per Np or Pu atom, are from rougher runs with fewer k-points, on the structure relaxed from parallel spins. With the two compared states relaxed and with the full k-points, the best other state lies 1.3 meV per Np or Pu atom higher. The gap depends on the magnetic order: on the k-points of the final runs in r²SCAN, an order with opposed spins at +1.3 meV per Np or Pu atom has a gap about 0.6 eV wider than the given order's. The list leaves out further states, from +9.3 up.", "A run with spin–orbit coupling can settle in several states, so it was started both afresh and from the saved density of a run without the coupling. The start from the density gives the values with the coupling, since it ended 22 meV per Np or Pu atom below the fresh start, which had a gap of 0.07 eV. These starts can't rule out a still lower state. Each run that read the density was on the DFT code, and its time includes a repeat of the run that saved it."]}}